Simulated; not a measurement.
{"formula": "(NH4)2PdCl6", "space_group": "P2_1/c", "property": "band gap", "method": {"name": "HSE06, without phonons or spin–orbit coupling, but for the values that name the coupling", "program": "dft", "known_error": ""}, "structure": {"cell": {"a": 6.815, "b": 6.818, "c": 12.002, "beta": 124.51}, "sites": [["N", "4e", 0.2513, 0.0001, 0.7501], ["H", "4e", 0.0997, 0.5565, 0.1656], ["H", "4e", 0.2318, 0.1483, 0.7557], ["H", "4e", 0.28, 0.5676, 0.3347], ["H", "4e", 0.3942, 0.5229, 0.2444], ["Pd", "2a", 0, 0, 0], ["Cl", "4e", 0.2204, 0.2408, 0.4982], ["Cl", "4e", 0.237, 0.003, 0.2355], ["Cl", "4e", 0.2593, 0.7222, 0.5]], "relaxed_in": "r²SCAN+rVV10", "starting_structure": "a calculated one from the Materials Project"}, "values": {"band_gap_eV": 2.2, "gap_type": "direct", "valence_top_at": "Γ", "conduction_bottom_at": "Γ", "least_direct_gap_eV": 2.2, "band_gap_with_spin_orbit_eV": 2.19}, "ground_state": {"method": "r²SCAN+rVV10", "program": "dft", "energy_above_hull_meV_per_atom": 0, "band_gap_eV": 1.27, "magnetic_order": "none"}, "notes_on_the_results": {"notes": ["The gap with spin–orbit coupling is HSE06's, less the 0.01 eV that the coupling takes from the gap in r²SCAN on this structure."]}, "run_times": {"this_property": ["HSE06 single point with band energies (34 atoms, 36 k-points, bands at 8 k-points): 23 s on 32 vCPUs (AMD EPYC).", "r²SCAN single point (34 atoms, 24 k-points): 14 s on 4 vCPUs (AMD EPYC).", "r²SCAN single point (34 atoms, 90 k-points): 12 s on 16 vCPUs (AMD EPYC).", "r²SCAN single point with band energies, 2 runs (34 atoms, 24 k-points): 6 s (bands at 5 k-points) and 16 s (bands at 72 k-points) on 16 vCPUs (AMD EPYC).", "r²SCAN+SOC single point with band energies (34 atoms, 24 k-points, with a search for the band edges over many further k-points): 21 s on 16 vCPUs (AMD EPYC).", "Together these used 28 vCPU-minutes.", "Of these, the runs added for a study of the band edges with spin–orbit coupling (methods run: r²SCAN, r²SCAN+SOC) used 16 vCPU-minutes.", "A calculation may also rest on runs that weren't added for it."]}}